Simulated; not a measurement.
{"formula": "CaMg2Si2", "space_group": "I4/mmm", "property": "plasma frequency and Fermi velocity", "method": {"name": "r²SCAN", "program": "The DFT code and BoltzTraP2 26.3.1", "known_error": "In our tests on 28 metals, its plasma frequencies missed the measured ones by 13% in the median and were mostly too high, most of all in the magnets Fe and FeSn, at 1.7 and 2.6 times the measured."}, "notes": ["BoltzTraP2 interpolated the bands from 444 irreducible k-points. The sums over the Fermi surface are at 300 K, without spin–orbit coupling. The plasma frequency is Drude's, unscreened. All electrons are taken to have one mean free path λ, which isn't calculated. Correlations that make electrons heavier are left out."], "values": {"plasma_frequency_eV": 3.34, "rms_fermi_velocity_1e5_m_per_s": 5.71, "resistivity_times_mean_free_path_1e-16_ohm_m2": 26.9, "lowest_plasma_frequency_eV": 3.28, "highest_plasma_frequency_eV": 3.46, "resistivity_times_mean_free_path_along_best_axis_1e-16_ohm_m2": 24.6, "resistivity_times_mean_free_path_along_worst_axis_1e-16_ohm_m2": 28.2}, "structure": {"cell": {"a": 4.376, "c": 11.155}, "sites": [["Ca", "2a", 0, 0, 0], ["Mg", "4d", 0, 0.5, 0.25], ["Si", "4e", 0, 0, 0.393]], "relaxed_in": "r²SCAN", "starting_structure": "a calculated one from the Open Quantum Materials Database"}, "ground_state": {"method": "r²SCAN", "program": "dft", "energy_above_hull_meV_per_atom": 29, "magnetic_order": "none"}, "notes_on_the_results": {"notes": ["The plasma frequency is 3.28 eV in the ab plane and 3.46 along c, with a root mean square of 3.34. On their own k-mesh, these sums have 0.28 states per eV and atom at the Fermi level.", "The resistivity times λ is 28.2 × 10⁻¹⁶ Ω m² in the ab plane and 24.6 along c, with a harmonic mean of 26.9."]}, "run_times": {"this_property": ["r²SCAN single point with band energies, 4 runs (5 atoms, 400 k-points): from 8 s (bands at 320 k-points) to 11 s (bands at 180 k-points) on 4 vCPUs (AMD EPYC), summing to 38 s.", "r²SCAN single point with band energies (5 atoms, 400 k-points, bands at 444 k-points): 5 s on 16 vCPUs (AMD EPYC).", "BoltzTraP2, band interpolation and Boltzmann transport, 3 runs (5 atoms, 4 bands): from 5 s (444 irreducible k-points) to 7 s (89 irreducible k-points) on 4 vCPUs (AMD EPYC), summing to 18 s.", "Together these used 5.1 vCPU-minutes."]}}